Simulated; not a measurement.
{"formula": "HfZr2Ni3PdAs4", "space_group": "Pm", "property": "Bader charges", "method": {"name": "r²SCAN, with Bader's analysis of the density", "program": "our DFT code", "known_error": "In our tests on over 100 crystals, our DFT code's and VASP's mean charges of an element differed by 0.01 e in the median, and by about 0.3 e at most, in perchlorates, where our DFT code's match a calculation with all the electrons."}, "notes": ["Sites are numbered by element in the order of the structure's list, and are given only where an element's atoms differ by 0.05 e or more.", "A Bader charge is not an oxidation state: in a salt it's usually smaller, and in an alloy it also counts how the atoms share the space.", "Our own script averages the atoms' charges, and gives any maximum of the density on a bond between two like atoms of a non-metal or metalloid to those atoms.", "Electrons between the atoms, as in an electride, count as an atom's unless the density has a maximum there.", "The values leave out spin–orbit coupling."], "values": {"mean_charges_e": {"Hf": 1.65, "Zr": 1.65, "Ni": -0.19, "Pd": -0.6, "As": -0.94}, "charges_of_unlike_sites_e": {"Ni1": -0.23, "Ni2": -0.09, "Ni3": -0.25, "As1": -0.79, "As2": -0.84, "As3": -0.93, "As4": -1.21}, "mean_basin_volumes_Å3": {"Hf": 13.6, "Zr": 13.7, "Ni": 13.0, "Pd": 18.0, "As": 20.8}}, "structure": {"cell": {"a": 6.493, "b": 3.846, "c": 7.269, "beta": 91.23}, "sites": [["Hf", "1a", 0, 0, 0], ["Zr", "1a", 0.4911, 0, 0.8564], ["Zr", "1b", 0.9419, 0.5, 0.3797], ["Ni", "1a", 0.0818, 0, 0.6333], ["Ni", "1a", 0.6177, 0, 0.2394], ["Ni", "1b", 0.8328, 0.5, 0.7472], ["Pd", "1b", 0.3198, 0.5, 0.1289], ["As", "1a", 0.2367, 0, 0.3338], ["As", "1a", 0.7075, 0, 0.5582], ["As", "1b", 0.2063, 0.5, 0.781], ["As", "1b", 0.7118, 0.5, 0.0594]], "relaxed_in": "r²SCAN", "starting_structure": "a calculated one from the Open Quantum Materials Database"}, "ground_state": {"method": "r²SCAN", "program": "our DFT code", "energy_above_hull_meV_per_atom": 38, "magnetic_order": "none"}, "run_times": {"this_property": ["Our DFT code, r²SCAN single point with Bader charges (11 atoms, 480 k-points): 38 s on 16 vCPUs (AMD EPYC)."]}}